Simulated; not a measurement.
{"series": "insertion in a surface bond, as the crystal changes (reaction: SiCl₂(g) + H* → SiHCl₂*; face: (001)-2×1; cover of the other sites: H)", "what_changes": "the crystal", "about": "These values are gathered from the members' own records, and the series may have further members that aren't given here. A pair of members is compared in the methods that have both. The methods disagree on it if two put it in opposite orders, each by more than any stated margin, and it's otherwise too close to tell if one is within that margin. Signs are counted likewise. A percentage is null where the mean size is within the margin. Agreement between methods doesn't show that they're right.", "quantities": [{"quantity": "the barrier from the lowest earlier minimum on the surface to the saddle, in eV", "methods_and_checks": [{"for": ["3C-SiC, at a surface Si atom", "Si, at a surface Si atom"], "about": "Plane-wave PAW DFT on slabs in the DFT code, with no zero-point terms. A learned potential proposed the structures, r²SCAN+rVV10 converged them, and any other method is a single point on those. This sort of step hasn't been checked against measurements. Where 17 of our saddles' energies from the gas were set against experiments, mostly for small molecules on silicon and metals, r²SCAN+rVV10 was off by 0.38 eV on average (70% of their mean size), and too low in 16. On the same structures the error was 0.30 eV (55%) in rev-vdW-DF2, 0.28 eV (51%) in RPBE. RPBE has no dispersion term, so can put a state that dispersion binds, as it does a large adsorbed molecule, far too high. The methods' agreement is therefore also counted without it."}, {"for": ["Ge, at a surface Ge atom"], "about": "Plane-wave PAW DFT on slabs in the DFT code, with no zero-point terms. A learned potential proposed the structures, r²SCAN+rVV10 converged them, and any other method is a single point on those. This sort of step hasn't been checked against measurements. Where 17 of our saddles' energies from the gas were set against experiments, mostly for small molecules on silicon and metals, r²SCAN+rVV10 was off by 0.38 eV on average (70% of their mean size), and too low in 16. On the same structures the error was 0.30 eV (55%) in rev-vdW-DF2, 0.28 eV (51%) in RPBE. RPBE has no dispersion term, so can put a state that dispersion binds, as it does a large adsorbed molecule, far too high. The methods' agreement is therefore also counted without it. A value “on a cluster” is a hybrid's on the slab, corrected to the named method on a cluster that is cut from it, and so isn't independent of that hybrid's."}], "members": [{"member": "3C-SiC, at a surface Si atom", "r²SCAN+rVV10": 0.53, "HSE06-D3(BJ)": 0.6, "rev-vdW-DF2": 0.66, "RPBE": 0.68, "ωB97M-V": 0.83}, {"member": "Ge, at a surface Ge atom", "r²SCAN+rVV10": 0.62, "CCSD(T) on a cluster": 0.79, "HSE06-D3(BJ)": 0.64, "rev-vdW-DF2": 0.66, "RPBE": 0.51, "ωB97M-V": 0.85}, {"member": "Si, at a surface Si atom", "r²SCAN+rVV10": 0.56, "HSE06-D3(BJ)": 0.74, "rev-vdW-DF2": 0.65, "RPBE": 0.47, "ωB97M-V": 0.81}], "agreement": {"margin": 0.03, "all methods but RPBE and CCSD(T) on a cluster": {"on_each_member's_sign": {"agree": 3, "disagree": 0}, "on_each_pair's_order": {"agree": 0, "disagree": 1, "too_close_to_tell": 2}}, "all methods": {"on_each_member's_sign": {"agree": 3, "disagree": 0}, "on_each_pair's_order": {"agree": 0, "disagree": 3}}, "HSE06-D3(BJ) against r²SCAN+rVV10": {"on_each_member's_sign": {"agree": 3, "disagree": 0}, "on_each_pair's_order": {"agree": 1, "disagree": 1, "too_close_to_tell": 1}, "mean_difference": 0.09, "mean_absolute_difference_as_percent_of_the_mean_size": 15.8, "mean_absolute_difference_in_changes_between_members_as_percent_of_their_mean_size": 177.8}, "rev-vdW-DF2 against r²SCAN+rVV10": {"on_each_member's_sign": {"agree": 3, "disagree": 0}, "on_each_pair's_order": {"agree": 0, "disagree": 0, "too_close_to_tell": 3}, "mean_difference": 0.0867, "mean_absolute_difference_as_percent_of_the_mean_size": 15.2, "mean_absolute_difference_in_changes_between_members_as_percent_of_their_mean_size": 100.0}, "ωB97M-V against r²SCAN+rVV10": {"on_each_member's_sign": {"agree": 3, "disagree": 0}, "on_each_pair's_order": {"agree": 1, "disagree": 0, "too_close_to_tell": 2}, "mean_difference": 0.26, "mean_absolute_difference_as_percent_of_the_mean_size": 45.6, "mean_absolute_difference_in_changes_between_members_as_percent_of_their_mean_size": 77.8}, "RPBE against r²SCAN+rVV10": {"on_each_member's_sign": {"agree": 3, "disagree": 0}, "on_each_pair's_order": {"agree": 1, "disagree": 1, "too_close_to_tell": 1}, "mean_difference": -0.0167, "mean_absolute_difference_as_percent_of_the_mean_size": 20.5, "mean_absolute_difference_in_changes_between_members_as_percent_of_their_mean_size": 288.9}}}, {"quantity": "the largest rise on the whole way from the reactants to the products, any desorption included, in eV", "methods_and_checks": [{"for": ["3C-SiC, at a surface Si atom", "Si, at a surface Si atom"], "about": "Plane-wave PAW DFT on slabs in the DFT code, with no zero-point terms. A learned potential proposed the structures, r²SCAN+rVV10 converged them, and any other method is a single point on those. This sort of step hasn't been checked against measurements. Where 17 of our saddles' energies from the gas were set against experiments, mostly for small molecules on silicon and metals, r²SCAN+rVV10 was off by 0.38 eV on average (70% of their mean size), and too low in 16. On the same structures the error was 0.30 eV (55%) in rev-vdW-DF2, 0.28 eV (51%) in RPBE. RPBE has no dispersion term, so can put a state that dispersion binds, as it does a large adsorbed molecule, far too high. The methods' agreement is therefore also counted without it."}, {"for": ["Ge, at a surface Ge atom"], "about": "Plane-wave PAW DFT on slabs in the DFT code, with no zero-point terms. A learned potential proposed the structures, r²SCAN+rVV10 converged them, and any other method is a single point on those. This sort of step hasn't been checked against measurements. Where 17 of our saddles' energies from the gas were set against experiments, mostly for small molecules on silicon and metals, r²SCAN+rVV10 was off by 0.38 eV on average (70% of their mean size), and too low in 16. On the same structures the error was 0.30 eV (55%) in rev-vdW-DF2, 0.28 eV (51%) in RPBE. RPBE has no dispersion term, so can put a state that dispersion binds, as it does a large adsorbed molecule, far too high. The methods' agreement is therefore also counted without it. A value “on a cluster” is a hybrid's on the slab, corrected to the named method on a cluster that is cut from it, and so isn't independent of that hybrid's."}], "members": [{"member": "3C-SiC, at a surface Si atom", "r²SCAN+rVV10": 0.53, "HSE06-D3(BJ)": 0.6, "rev-vdW-DF2": 0.66, "RPBE": 0.88, "ωB97M-V": 0.83}, {"member": "Ge, at a surface Ge atom", "r²SCAN+rVV10": 0.62, "CCSD(T) on a cluster": 0.79, "HSE06-D3(BJ)": 0.64, "rev-vdW-DF2": 0.66, "RPBE": 0.66, "ωB97M-V": 0.85}, {"member": "Si, at a surface Si atom", "r²SCAN+rVV10": 0.56, "HSE06-D3(BJ)": 0.74, "rev-vdW-DF2": 0.65, "RPBE": 0.76, "ωB97M-V": 0.81}], "agreement": {"margin": 0.03, "all methods but RPBE and CCSD(T) on a cluster": {"on_each_member's_sign": {"agree": 3, "disagree": 0}, "on_each_pair's_order": {"agree": 0, "disagree": 1, "too_close_to_tell": 2}}, "all methods": {"on_each_member's_sign": {"agree": 3, "disagree": 0}, "on_each_pair's_order": {"agree": 0, "disagree": 3}}, "HSE06-D3(BJ) against r²SCAN+rVV10": {"on_each_member's_sign": {"agree": 3, "disagree": 0}, "on_each_pair's_order": {"agree": 1, "disagree": 1, "too_close_to_tell": 1}, "mean_difference": 0.09, "mean_absolute_difference_as_percent_of_the_mean_size": 15.8, "mean_absolute_difference_in_changes_between_members_as_percent_of_their_mean_size": 177.8}, "rev-vdW-DF2 against r²SCAN+rVV10": {"on_each_member's_sign": {"agree": 3, "disagree": 0}, "on_each_pair's_order": {"agree": 0, "disagree": 0, "too_close_to_tell": 3}, "mean_difference": 0.0867, "mean_absolute_difference_as_percent_of_the_mean_size": 15.2, "mean_absolute_difference_in_changes_between_members_as_percent_of_their_mean_size": 100.0}, "ωB97M-V against r²SCAN+rVV10": {"on_each_member's_sign": {"agree": 3, "disagree": 0}, "on_each_pair's_order": {"agree": 1, "disagree": 0, "too_close_to_tell": 2}, "mean_difference": 0.26, "mean_absolute_difference_as_percent_of_the_mean_size": 45.6, "mean_absolute_difference_in_changes_between_members_as_percent_of_their_mean_size": 77.8}, "RPBE against r²SCAN+rVV10": {"on_each_member's_sign": {"agree": 3, "disagree": 0}, "on_each_pair's_order": {"agree": 0, "disagree": 2, "too_close_to_tell": 1}, "mean_difference": 0.197, "mean_absolute_difference_as_percent_of_the_mean_size": 34.5, "mean_absolute_difference_in_changes_between_members_as_percent_of_their_mean_size": 344.4}}}, {"quantity": "the saddle's energy from the gas, in eV", "methods_and_checks": [{"for": ["3C-SiC, at a surface Si atom", "Si, at a surface Si atom"], "about": "Plane-wave PAW DFT on slabs in the DFT code, with no zero-point terms. A learned potential proposed the structures, r²SCAN+rVV10 converged them, and any other method is a single point on those. This sort of step hasn't been checked against measurements. Where 17 of our saddles' energies from the gas were set against experiments, mostly for small molecules on silicon and metals, r²SCAN+rVV10 was off by 0.38 eV on average (70% of their mean size), and too low in 16. On the same structures the error was 0.30 eV (55%) in rev-vdW-DF2, 0.28 eV (51%) in RPBE. RPBE has no dispersion term, so can put a state that dispersion binds, as it does a large adsorbed molecule, far too high. The methods' agreement is therefore also counted without it."}, {"for": ["Ge, at a surface Ge atom"], "about": "Plane-wave PAW DFT on slabs in the DFT code, with no zero-point terms. A learned potential proposed the structures, r²SCAN+rVV10 converged them, and any other method is a single point on those. This sort of step hasn't been checked against measurements. Where 17 of our saddles' energies from the gas were set against experiments, mostly for small molecules on silicon and metals, r²SCAN+rVV10 was off by 0.38 eV on average (70% of their mean size), and too low in 16. On the same structures the error was 0.30 eV (55%) in rev-vdW-DF2, 0.28 eV (51%) in RPBE. RPBE has no dispersion term, so can put a state that dispersion binds, as it does a large adsorbed molecule, far too high. The methods' agreement is therefore also counted without it. A value “on a cluster” is a hybrid's on the slab, corrected to the named method on a cluster that is cut from it, and so isn't independent of that hybrid's."}], "members": [{"member": "3C-SiC, at a surface Si atom", "r²SCAN+rVV10": 0.08, "HSE06-D3(BJ)": -0.06, "rev-vdW-DF2": 0.27, "RPBE": 0.88, "ωB97M-V": 0.39}, {"member": "Ge, at a surface Ge atom", "r²SCAN+rVV10": -0.1, "CCSD(T) on a cluster": 0.21, "HSE06-D3(BJ)": -0.22, "rev-vdW-DF2": 0.03, "RPBE": 0.66, "ωB97M-V": 0.27}, {"member": "Si, at a surface Si atom", "r²SCAN+rVV10": -0.07, "HSE06-D3(BJ)": -0.2, "rev-vdW-DF2": 0.09, "RPBE": 0.76, "ωB97M-V": 0.26}], "agreement": {"margin": 0.03, "all methods but RPBE and CCSD(T) on a cluster": {"on_each_member's_sign": {"agree": 0, "disagree": 3}, "on_each_pair's_order": {"agree": 2, "disagree": 0, "too_close_to_tell": 1}}, "all methods": {"on_each_member's_sign": {"agree": 0, "disagree": 3}, "on_each_pair's_order": {"agree": 2, "disagree": 0, "too_close_to_tell": 1}}, "HSE06-D3(BJ) against r²SCAN+rVV10": {"on_each_member's_sign": {"agree": 2, "disagree": 1}, "on_each_pair's_order": {"agree": 2, "disagree": 0, "too_close_to_tell": 1}, "mean_difference": -0.13, "mean_absolute_difference_as_percent_of_the_mean_size": 156.0, "mean_absolute_difference_in_changes_between_members_as_percent_of_their_mean_size": 11.1}, "rev-vdW-DF2 against r²SCAN+rVV10": {"on_each_member's_sign": {"agree": 1, "disagree": 1, "too_close_to_tell": 1}, "on_each_pair's_order": {"agree": 2, "disagree": 0, "too_close_to_tell": 1}, "mean_difference": 0.16, "mean_absolute_difference_as_percent_of_the_mean_size": 192.0, "mean_absolute_difference_in_changes_between_members_as_percent_of_their_mean_size": 33.3}, "ωB97M-V against r²SCAN+rVV10": {"on_each_member's_sign": {"agree": 1, "disagree": 2}, "on_each_pair's_order": {"agree": 2, "disagree": 0, "too_close_to_tell": 1}, "mean_difference": 0.337, "mean_absolute_difference_as_percent_of_the_mean_size": 404.0, "mean_absolute_difference_in_changes_between_members_as_percent_of_their_mean_size": 33.3}, "RPBE against r²SCAN+rVV10": {"on_each_member's_sign": {"agree": 1, "disagree": 2}, "on_each_pair's_order": {"agree": 2, "disagree": 0, "too_close_to_tell": 1}, "mean_difference": 0.797, "mean_absolute_difference_as_percent_of_the_mean_size": 956.0, "mean_absolute_difference_in_changes_between_members_as_percent_of_their_mean_size": 38.9}}}, {"quantity": "the adsorption energy, in eV", "methods_and_checks": [{"for": ["3C-SiC, at a surface Si atom", "Si, at a surface Si atom"], "about": "Plane-wave PAW DFT on slabs in the DFT code, with no zero-point terms. A learned potential proposed the structures, r²SCAN+rVV10 converged them, and any other method is a single point on those. This sort of step hasn't been checked against measurements. Where 17 of our saddles' energies from the gas were set against experiments, mostly for small molecules on silicon and metals, r²SCAN+rVV10 was off by 0.38 eV on average (70% of their mean size), and too low in 16. On the same structures the error was 0.30 eV (55%) in rev-vdW-DF2, 0.28 eV (51%) in RPBE. RPBE has no dispersion term, so can put a state that dispersion binds, as it does a large adsorbed molecule, far too high. The methods' agreement is therefore also counted without it."}, {"for": ["Ge, at a surface Ge atom"], "about": "Plane-wave PAW DFT on slabs in the DFT code, with no zero-point terms. A learned potential proposed the structures, r²SCAN+rVV10 converged them, and any other method is a single point on those. This sort of step hasn't been checked against measurements. Where 17 of our saddles' energies from the gas were set against experiments, mostly for small molecules on silicon and metals, r²SCAN+rVV10 was off by 0.38 eV on average (70% of their mean size), and too low in 16. On the same structures the error was 0.30 eV (55%) in rev-vdW-DF2, 0.28 eV (51%) in RPBE. RPBE has no dispersion term, so can put a state that dispersion binds, as it does a large adsorbed molecule, far too high. The methods' agreement is therefore also counted without it. A value “on a cluster” is a hybrid's on the slab, corrected to the named method on a cluster that is cut from it, and so isn't independent of that hybrid's."}], "members": [{"member": "3C-SiC, at a surface Si atom", "r²SCAN+rVV10": -0.45, "HSE06-D3(BJ)": -0.67, "rev-vdW-DF2": -0.39, "RPBE": 0.2, "ωB97M-V": -0.43}, {"member": "Ge, at a surface Ge atom", "r²SCAN+rVV10": -0.73, "CCSD(T) on a cluster": -0.58, "HSE06-D3(BJ)": -0.87, "rev-vdW-DF2": -0.63, "RPBE": 0.15, "ωB97M-V": -0.58}, {"member": "Si, at a surface Si atom", "r²SCAN+rVV10": -0.63, "HSE06-D3(BJ)": -0.94, "rev-vdW-DF2": -0.56, "RPBE": 0.28, "ωB97M-V": -0.55}], "agreement": {"margin": 0.03, "all methods but RPBE and CCSD(T) on a cluster": {"on_each_member's_sign": {"agree": 3, "disagree": 0}, "on_each_pair's_order": {"agree": 2, "disagree": 1}}, "all methods": {"on_each_member's_sign": {"agree": 0, "disagree": 3}, "on_each_pair's_order": {"agree": 1, "disagree": 2}}, "HSE06-D3(BJ) against r²SCAN+rVV10": {"on_each_member's_sign": {"agree": 3, "disagree": 0}, "on_each_pair's_order": {"agree": 2, "disagree": 1}, "mean_difference": -0.223, "mean_absolute_difference_as_percent_of_the_mean_size": 37.0, "mean_absolute_difference_in_changes_between_members_as_percent_of_their_mean_size": 60.7}, "rev-vdW-DF2 against r²SCAN+rVV10": {"on_each_member's_sign": {"agree": 3, "disagree": 0}, "on_each_pair's_order": {"agree": 3, "disagree": 0}, "mean_difference": 0.0767, "mean_absolute_difference_as_percent_of_the_mean_size": 12.7, "mean_absolute_difference_in_changes_between_members_as_percent_of_their_mean_size": 14.3}, "ωB97M-V against r²SCAN+rVV10": {"on_each_member's_sign": {"agree": 3, "disagree": 0}, "on_each_pair's_order": {"agree": 2, "disagree": 0, "too_close_to_tell": 1}, "mean_difference": 0.0833, "mean_absolute_difference_as_percent_of_the_mean_size": 13.8, "mean_absolute_difference_in_changes_between_members_as_percent_of_their_mean_size": 46.4}, "RPBE against r²SCAN+rVV10": {"on_each_member's_sign": {"agree": 0, "disagree": 3}, "on_each_pair's_order": {"agree": 2, "disagree": 1}, "mean_difference": 0.813, "mean_absolute_difference_as_percent_of_the_mean_size": 134.8, "mean_absolute_difference_in_changes_between_members_as_percent_of_their_mean_size": 92.9}}}, {"quantity": "the reaction energy, in eV", "methods_and_checks": [{"for": ["3C-SiC, at a surface Si atom", "Si, at a surface Si atom"], "about": "Plane-wave PAW DFT on slabs in the DFT code, with no zero-point terms. A learned potential proposed the structures, r²SCAN+rVV10 converged them, and any other method is a single point on those. This sort of step hasn't been checked against measurements. Where 17 of our saddles' energies from the gas were set against experiments, mostly for small molecules on silicon and metals, r²SCAN+rVV10 was off by 0.38 eV on average (70% of their mean size), and too low in 16. On the same structures the error was 0.30 eV (55%) in rev-vdW-DF2, 0.28 eV (51%) in RPBE. RPBE has no dispersion term, so can put a state that dispersion binds, as it does a large adsorbed molecule, far too high. The methods' agreement is therefore also counted without it."}, {"for": ["Ge, at a surface Ge atom"], "about": "Plane-wave PAW DFT on slabs in the DFT code, with no zero-point terms. A learned potential proposed the structures, r²SCAN+rVV10 converged them, and any other method is a single point on those. This sort of step hasn't been checked against measurements. Where 17 of our saddles' energies from the gas were set against experiments, mostly for small molecules on silicon and metals, r²SCAN+rVV10 was off by 0.38 eV on average (70% of their mean size), and too low in 16. On the same structures the error was 0.30 eV (55%) in rev-vdW-DF2, 0.28 eV (51%) in RPBE. RPBE has no dispersion term, so can put a state that dispersion binds, as it does a large adsorbed molecule, far too high. The methods' agreement is therefore also counted without it. A value “on a cluster” is a hybrid's on the slab, corrected to the named method on a cluster that is cut from it, and so isn't independent of that hybrid's."}], "members": [{"member": "3C-SiC, at a surface Si atom", "r²SCAN+rVV10": -1.73, "HSE06-D3(BJ)": -1.91, "rev-vdW-DF2": -1.43, "RPBE": -0.77, "ωB97M-V": -1.53}, {"member": "Ge, at a surface Ge atom", "r²SCAN+rVV10": -2.2, "CCSD(T) on a cluster": -2.13, "HSE06-D3(BJ)": -2.33, "rev-vdW-DF2": -1.87, "RPBE": -1.22, "ωB97M-V": -2.0}, {"member": "Si, at a surface Si atom", "r²SCAN+rVV10": -2.03, "HSE06-D3(BJ)": -2.18, "rev-vdW-DF2": -1.74, "RPBE": -1.07, "ωB97M-V": -1.83}], "agreement": {"margin": 0.03, "all methods but RPBE and CCSD(T) on a cluster": {"on_each_member's_sign": {"agree": 3, "disagree": 0}, "on_each_pair's_order": {"agree": 3, "disagree": 0}}, "all methods": {"on_each_member's_sign": {"agree": 3, "disagree": 0}, "on_each_pair's_order": {"agree": 3, "disagree": 0}}, "HSE06-D3(BJ) against r²SCAN+rVV10": {"on_each_member's_sign": {"agree": 3, "disagree": 0}, "on_each_pair's_order": {"agree": 3, "disagree": 0}, "mean_difference": -0.153, "mean_absolute_difference_as_percent_of_the_mean_size": 7.7, "mean_absolute_difference_in_changes_between_members_as_percent_of_their_mean_size": 10.6}, "rev-vdW-DF2 against r²SCAN+rVV10": {"on_each_member's_sign": {"agree": 3, "disagree": 0}, "on_each_pair's_order": {"agree": 3, "disagree": 0}, "mean_difference": 0.307, "mean_absolute_difference_as_percent_of_the_mean_size": 15.4, "mean_absolute_difference_in_changes_between_members_as_percent_of_their_mean_size": 8.5}, "ωB97M-V against r²SCAN+rVV10": {"on_each_member's_sign": {"agree": 3, "disagree": 0}, "on_each_pair's_order": {"agree": 3, "disagree": 0}, "mean_difference": 0.2, "mean_absolute_difference_as_percent_of_the_mean_size": 10.1, "mean_absolute_difference_in_changes_between_members_as_percent_of_their_mean_size": 0.0}, "RPBE against r²SCAN+rVV10": {"on_each_member's_sign": {"agree": 3, "disagree": 0}, "on_each_pair's_order": {"agree": 3, "disagree": 0}, "mean_difference": 0.967, "mean_absolute_difference_as_percent_of_the_mean_size": 48.7, "mean_absolute_difference_in_changes_between_members_as_percent_of_their_mean_size": 4.3}}}]}